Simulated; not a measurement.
{"formula": "Co3Al2Si", "space_group": "P4/mmm", "property": "electric field gradients and quadrupole couplings", "method": {"name": "r²SCAN", "program": "dft", "known_error": "In our tests on 74 crystals, none a known magnet or with a U, 83 quadrupole couplings lay typically 10% from the measured ones, but small ones can be far off, and in four salts with nearly degenerate d orbitals Fe's Mössbauer splittings were mostly 1.6 to 3 times too large."}, "notes": ["The gradients are for atoms at rest. Vzz is the tensor's principal value of largest size. A coupling is the size of eQVzz/h, for the isotope's tabulated quadrupole moment Q (Stone, IAEA, INDC(NDS)-0833, 2021). A site's number counts its element's sites in the structure's order.", "The gradients are those of the magnetic state, whose order, uneven filling of the orbitals or slight distortion can give a site a gradient or an asymmetry that the structure's symmetry forbids. Where it makes a site's atoms differ, the largest is given. An NQR line leaves out the hyperfine field of that order, which would split it.", "The remaining notes are on the crystal's structure and ground state.", "r²SCAN puts the magnetic metals Cr, Fe and Co too low in energy beside many of their compounds, so one that has been made can seem unstable, most of all where that element is among its competing phases.", "r²SCAN can give a metal moments that are too large, or that the real one lacks, and can choose the wrong order."], "caution": "Some of these results are doubtful; see the notes after them.", "structure": {"cell": {"a": 2.793, "c": 8.479}, "sites": [["Co", "1a", 0, 0, 0], ["Co", "2g", 0, 0, 0.3467], ["Al", "2h", 0.5, 0.5, 0.1679], ["Si", "1d", 0.5, 0.5, 0.5]], "relaxed_in": "r²SCAN", "starting_structure": "a calculated one from the Alexandria database"}, "values": {"sites": {"Co1": {"Vzz_1e21_V_per_m2": 1.76, "asymmetry": 0.0, "isotope": "59Co", "quadrupole_coupling_size_MHz": 17.9, "highest_NQR_line_MHz": 3.83}, "Co2": {"Vzz_1e21_V_per_m2": -1.36, "asymmetry": 0.0, "isotope": "59Co", "quadrupole_coupling_size_MHz": 13.8, "highest_NQR_line_MHz": 2.96}, "Al": {"Vzz_1e21_V_per_m2": 0.35, "asymmetry": 0.0, "Vzz_axis": "along c", "isotope": "27Al", "quadrupole_coupling_size_MHz": 1.22, "highest_NQR_line_MHz": 0.367}, "Si": {"Vzz_1e21_V_per_m2": -0.83, "asymmetry": 0.0}}}, "ground_state": {"method": "r²SCAN", "program": "dft", "energy_above_hull_meV_per_atom": 10, "magnetic_order": "ferromagnetic"}, "notes_on_the_results": {"notes": ["By Löwdin's projections, Al's p orbital along the axis of Vzz holds 0.80 electrons, and the two across it 0.81 each on average. These counts move charge from anions to cations, so they compare only between sites with like neighbours, and to about 0.03 electron. In our tests an imbalance of under 0.2 electron followed the gradient poorly.", "At Co1, Co2 and Si, a coarser mesh of k-points may change the gradient by up to a quarter, or by 0.04 × 10²¹ V/m² where it is small."]}, "run_times": {"this_property": ["r²SCAN single point with electric field gradients, 2 runs (6 atoms, spin-polarised): 23 s (2,890 k-points) and 45 s (6,174 k-points) on 16 vCPUs (AMD EPYC).", "r²SCAN single point (6 atoms, 1,568 k-points, spin-polarised): 43 s on 4 vCPUs (AMD EPYC).", "Together these used 21 vCPU-minutes."]}}